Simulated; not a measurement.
{"formula": "Pu3F8", "space_group": "Pm-3m", "property": "magnetic ground state among collinear orders", "method": {"name": "r²SCAN", "program": "dft", "known_error": "On compounds of Ce, Yb and the actinides in our tests, it told rightly whether a magnet has a net moment or is an antiferromagnet in 29 of 41, and gave moments to 30 of 43 that have no magnetic order."}, "notes": ["The moments are spins alone, and a site's is that within a sphere whose radius is about 0.4 of its atom's shortest bond.", "The values with spin–orbit coupling rest on a further run, with no atom moved and the spins started along c. All the others leave it out. A small change in an actinide's spin doesn't show that the coupling matters little.", "The polarisation is averaged over about 0.1 eV.", "A partly filled 5f shell has several states in r²SCAN, and a calculation can end in one that is up to 0.1 eV per atom above the lowest, with another gap and another ranking of the magnetic orders. In our tests, r²SCAN's volumes for metals with moments on plutonium ran from 6% too small to 10% too large.", "The moments on plutonium are the spins alone, without the orbital moment, which opposes the spin and is usually as large or larger. The real moments on plutonium, and their order, may be quite different, and in many such metals they vanish. With five 5f electrons plutonium's real moment is about 1 μB at most, and with six it is zero, so a larger spin here doesn't mean a larger real moment.", "Without a U, r²SCAN can turn an insulating oxide or halide with moments into a metal.", "r²SCAN can give a metal moments that are too large, or that the real one lacks, and can choose the wrong order."], "caution": "Some of these results are doubtful; see the notes after them.", "values": {"magnetic_order": "ferromagnetic", "kind_of_order_is_decided_in_this_method": true, "net_moment_μB_per_formula_unit": 16.0, "magnetisation_T": 0.99, "site_moments_μB": {"Pu": 4.74}, "spin_polarisation_at_fermi_level_percent": 100, "whole_band_gap_of_the_insulating_spin_eV": 7.48, "with_spin_orbit": {"sizes_of_spin_moments_μB": {"Pu": 4.59}, "net_spin_moment_μB_per_formula_unit": 15.59}, "without_it_on_the_same_k_points": {"sizes_of_spin_moments_μB": {"Pu": 4.74}, "net_spin_moment_μB_per_formula_unit": 16.0}, "list_of_orders_from_another_structure_or_filling": [{"order": "parallel spins", "energy_meV_per_magnetic_atom": 0}, {"order": "spins opposed in 1/3 of the Pu–Pu pairs at 4.03 Å", "energy_meV_per_magnetic_atom": 6.7}, {"order": "spins opposed in 2/3 of the Pu–Pu pairs at 4.03 Å", "energy_meV_per_magnetic_atom": 14.7}, {"order": "spins opposed in all of the Pu–Pu pairs at 4.03 Å", "energy_meV_per_magnetic_atom": 20}]}, "structure": {"cell": {"a": 5.73}, "sites": [["Pu", "3c", 0, 0.5, 0.5], ["F", "8g", 0.2637, 0.2637, 0.2637]], "relaxed_in": "r²SCAN", "starting_structure": "a calculated one from the Alexandria database"}, "ground_state": {"method": "r²SCAN", "program": "dft", "energy_above_hull_meV_per_atom": 71}, "notes_on_the_results": {"notes": ["By their coarse meshes of k-points, the list's energies can be several meV off.", "The runs in the list of orders had another structure, spin state or filling of the orbitals than the ground state, so their energies don't measure the coupling of its spins.", "This is the lowest state found from 17 collinear starts. The list's distances and energies, per Pu, are from rougher runs with fewer k-points, on one structure close to the final one. With the two compared states relaxed and with the full k-points, the best other state lies 6.6 meV per Pu higher.", "Parallel spins gain 78 meV per Pu on leaving the crystal's symmetry, under which the electrons share a degenerate level's orbitals equally. That comes from filling some of those orbitals rather than others, together with the distortion, and mostly from the filling if the atoms hardly move.", "Spin–orbit coupling, which the search of orders leaves out, splits an f shell's levels by itself, so the real crystal may gain nothing by distorting.", "A distortion to a lower symmetry strains the crystal by up to 1.3% and shifts atoms by up to 0.05 Å, which is averaged out in the structure that is given. Before that averaging, Pu has 8 F (2 at 2.41, 2 at 2.44 and 4 at 2.45 Å).", "It is a half-metal, with its gap in the minority spin. DFT can miss strong correlation in the 5f bands of plutonium, so the real states at the Fermi level may be quite different."]}}